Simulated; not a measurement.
{"formula": "NbO2", "space_group": "I4_1/a", "property": "point defect", "of": {"defect": "Cl on O's site", "site": ["O", "16f", 0.1027, 0.4012, 0.0078]}, "method": {"name": "HSE06 supercell at one k-point, with the atoms held where r²SCAN left them after a search in PBEsol, and corrected for its size", "program": "VASP 6.6.1, with our DFT code for the band gap and the permittivities, and pydefect 0.10.1 for the correction"}, "notes": ["Charges from +1 to −1 were calculated, in a supercell of 72 atoms whose images lie 9.7 Å apart. There, at one mean-value k-point, away from Γ, VASP relaxed twelve defect structures with PBEsol, and then, with r²SCAN, the best at each charge that the defect held. A relaxation stops, often at its first step in the second functional, once it is predicted to gain under 4 meV more in the first or 8 meV in the second, and that gain is counted. One that runs out of steps may have up to 50 meV left. The size correction (after Kumagai and Oba) uses a static permittivity of 21 to 32 by axis. Of two sites it is on the one that is lowest at a charge of +1, by 0.48 eV in PBEsol. Its other charges were started only there, and on another site its levels may differ.", "Only the nearest neighbours are listed, so longer bonds may be left out.", "The remaining notes are on the crystal's structure and ground state.", "A crystal with this formula and space group has been made, but this one began from another, predicted structure, and needn't have the same arrangement of atoms."], "caution": "Some of these results are doubtful; see the notes after them.", "structure": {"origin_choice": 2, "cell": {"a": 9.688, "c": 5.991}, "sites": [["Nb", "16f", 0.0115, 0.0078, 0.2767], ["O", "16f", 0.1027, 0.4012, 0.0078], ["O", "16f", 0.1094, 0.3851, 0.4868]], "relaxed_in": "r²SCAN", "starting_structure": "a calculated one from the Open Quantum Materials Database"}, "values": {"host_band_gap_eV": 1.28, "stable_charges": null, "transition_levels": [{"charges": "+1/-1", "above_valence_band_eV": null, "below_conduction_band_eV": null}]}, "ground_state": {"method": "r²SCAN", "program": "our DFT code", "energy_above_hull_meV_per_atom": 0, "magnetic_order": "none"}, "notes_on_the_results": {"notes": ["VASP then ran HSE06 on two of the defect's structures and on the perfect cell, with the atoms held. Those are the states that were stable in r²SCAN or might become so, and the hybrid hasn't tested any other charge. The valence-band top is the perfect cell's highest level, moved by r²SCAN's step from its k-point to the true top, and the gap of 1.3 eV is HSE06's by our DFT code.", "The study in r²SCAN has these doubts. At a charge of +1, but for the move of the valence-band top to HSE06's, holes are bound hardly more deeply than in the perfect crystal, if at all, and may lie on the host. So that charge isn't counted. Whether a charge more positive than 0 is stable isn't known, since that turns on an energy that this method can't give. Whether a charge more negative than 0 is stable isn't known, since that turns on an energy that this method can't give. The hybrid ran only on its structures, so a level beside a charge of +1 isn't settled here either.", "As the Fermi level rises through the gap, the defect's charge seems to go from +1 to −1. (+1/−1) isn't settled: at a charge of 0, not every starting structure settled in the search for a distortion that traps its electron. Whatever that state's energy, the charges +1 and −1 cross 0.81 eV above the valence-band top and 0.47 eV below the conduction-band bottom, so the donor level is at least that deep. The charge of −1 may not be stable at all, since the state at a charge of 0 may lie lower.", "Counting from the valence-band top, the study from r²SCAN's energies, in the same gap, has (+1/−1) unsettled at 0.81 eV. Not all of that study's levels are settled.", "At a charge of +1, it has 3 Nb at 2.35 to 2.41 Å and 3 O at 2.71 to 2.86 Å, where O had 3 Nb at 1.92 to 2.18 Å and 3 O at 2.71 to 2.86 Å. At a charge of −1, it has 3 Nb at 2.36 to 2.41 Å and 3 O at 2.73 to 2.85 Å, where O had 3 Nb at 1.92 to 2.18 Å and 3 O at 2.71 to 2.86 Å, and lies 0.3 Å off the site.", "Not every starting structure settled in the search for a distortion that traps an electron at a charge of +1, so a lower state at a charge of 0 may have been missed.", "The remaining notes are on the crystal's structure and ground state.", "At its size, the gap in r²SCAN is typically 20 to 40% too narrow, by our tests, and can be under half the real one."], "on_the_method": {"known_error": "Twenty donors' levels were 0.13 eV from measured ones on average, but the eight deeper than 0.1 eV were 0.3 off and the worst 1.2."}}, "run_times": {"this_property": ["Our DFT code, r²SCAN single point (24 atoms, 32 k-points): 9 s on 4 vCPUs (AMD EPYC).", "Our DFT code, HSE06 single point with band energies (24 atoms, 81 k-points, bands at 2 k-points): 2.3 min on 16 vCPUs (AMD EPYC).", "Our DFT code, r²SCAN single point with band energies (24 atoms, 81 k-points, bands at 4 k-points): 13 s on 4 vCPUs (AMD EPYC).", "Our DFT code, r²SCAN DFPT Γ-point phonons, permittivity and Born charges with their ground state (24 atoms, 160 k-points, further k-points of its own for the field's response): 1.9 min on 16 vCPUs (AMD EPYC).", "pydefect, finite-size charge corrections, 13 runs: 2 to 3 s each on 4 vCPUs (AMD EPYC), summing to 30 s.", "Its runs, timed or not, include those on the perfect crystal, and the semilocal search for the defect's structures."]}}